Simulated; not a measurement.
{"formula": "Ba3NdRu2O9", "space_group": "P6_3/mmc", "property": "vacancy", "of": {"defect": "Ba vacancy", "site": ["Ba", "4f", "1/3", "2/3", 0.1075], "charge": 0}, "method": {"name": "r²SCAN supercell, relaxed in a fixed cell", "program": "our DFT code", "known_error": "In 25 pure metals the vacancy's energy was 0.3 eV from the measured one on average and up to 1.1 eV off, and five vacancies other than O's in compounds with a gap were 0.2 to 1.1 eV too low; no alloy or metallic compound was checked, and of magnetic compounds only two oxides, whose O vacancies were 0.3 and 0.9 eV too high."}, "notes": ["It is in an antiferromagnetic supercell of 120 atoms that repeats every 11.9 Å.", "The 4f electrons of Nd are held in the core, so a vacancy's electrons or holes can't change their number here. If they do in the real crystal, the vacancy takes less energy.", "In the compound the chemical potential of Ba is at most its element's, and wherever it is lower, the vacancy costs less by as much.", "Only the neutral defect was calculated, though in a crystal with a gap a charged one may cost less.", "An element's sites are numbered in the order in which the structure lists them.", "The remaining notes are on the crystal's structure and ground state.", "Nd is calculated as trivalent, with its 4f electrons held in the core, so their moment and levels are left out. Its PAW file is pslibrary's, regenerated with an added f projector that was set by agreement with VASP.", "r²SCAN can choose the wrong magnetic order, or give one to a crystal that really has none."], "caution": "Some of these results are doubtful; see the notes after them.", "structure": {"cell": {"a": 5.954, "c": 14.896}, "sites": [["Ba", "2b", 0, 0, 0.25], ["Ba", "4f", "1/3", "2/3", 0.1075], ["Nd", "2a", 0, 0, 0], ["Ru", "4f", "1/3", "2/3", 0.6642], ["O", "6h", 0.5106, 0.0212, 0.25], ["O", "12k", 0.1775, 0.355, 0.594]], "relaxed_in": "r²SCAN", "starting_structure": "a measured one from the Crystallography Open Database"}, "values": {"formation_energy_with_its_atom_put_in_its_element_eV": 6.05, "the_same_with_no_atom_moved_eV": 7.78, "element_as": "bcc Ba (space group Im-3m)", "change_of_net_moment_without_4f_moments_muB": 0.0}, "ground_state": {"method": "r²SCAN", "program": "our DFT code", "energy_above_hull_meV_per_atom": 0, "magnetic_order_without_4f_moments": "antiferromagnetic"}, "notes_on_the_results": {"notes": ["Those differ slightly, which adds to the error of any difference between the runs, and can by itself fail a check.", "Of the sites that DFT relaxed, the cheapest is Ba2.", "Relaxing moves the nearest atoms: 9 O by 0.13 Å outwards on average.", "The crystal's gap in r²SCAN is 0.60 eV, and the vacancy leaves 1.0 electrons in it, about 0.3 eV above the valence band, and 1.0 empty states in it, about 0.4 eV above the valence band.", "A learned potential (PET-OMat) gave DFT its first guesses, and found no other low minimum by pushing the atoms around this vacancy. Eight further starting structures for DFT had a new bond between two of the vacancy's anions. Those gave no clearly lower form. Also relaxed: Ba1 from its first guess, 0.35 eV higher (its largest move is Ba's 0.17 Å and its highest filled level lies about 0.2 eV above the valence band); Ba2 from a starting structure with bonded anions, 3.59 eV higher (its largest move is O's 0.88 Å and its shortest new contact is O–O at 1.44 Å); Ba2 from a starting structure with bonded anions, 3.79 eV higher (its largest move is O's 0.85 Å and its shortest new contact is O–O at 1.44 Å); Ba1 from a starting structure with bonded anions, 3.83 eV higher; Ba2 from a starting structure with bonded anions, 3.93 eV higher; Ba1 from a starting structure with bonded anions, 4.22 eV higher; Ba1 from a starting structure with bonded anions, 4.48 eV higher.", "The remaining notes are on the crystal's structure and ground state.", "Without a U, the gap in r²SCAN of a compound with moments on an open d shell can be several times too narrow.", "The ground state leaves out spin–orbit coupling, which is strong on Ru, and can change or remove the moments, and with them the order and any gap."]}, "run_times": {"this_property": ["The learned potential PET-OMat, relaxations of a supercell with a vacancy (119 atoms, 2 defect positions): 2.1 min on 16 vCPUs (AMD EPYC).", "Our DFT code, r²SCAN relaxation in a fixed cell, 9 runs (8 k-points, spin-polarised): from 2.8 min (119 atoms, 8 steps) to 10 min (119 atoms, 19 steps) on 16 vCPUs (AMD EPYC), summing to 52 min.", "Our DFT code, r²SCAN single point, 9 runs (spin-polarised): from 14 s (60 atoms, 16 k-points) to 5.0 min (119 atoms, 24 k-points) on 16 vCPUs (AMD EPYC), summing to 17 min.", "Our DFT code, r²SCAN relaxation in a fixed cell, 2 runs (119 atoms, 8 k-points, spin-polarised): 63 min (12 steps) and 95 min (14 steps) on 16 vCPUs (AMD EPYC).", "Together these used 61 vCPU-hours.", "Its runs, timed or not, include those on the perfect crystal, but not any shared ones behind its element's energy."]}}